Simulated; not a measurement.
{"formula": "C10H9N3OS", "space_group": "P-1", "property": "band gap", "method": {"name": "HSE06, without phonons or spin–orbit coupling, but for the values that name the coupling", "program": "dft", "known_error": ""}, "notes": ["HSE06's band edges were sought on its k-mesh, at points where the ground state's bands lie at or near their edges, and where its own levels pointed to a narrower gap. So a place that symmetry doesn't fix is usually taken from those bands, and is only rough.", "Coordinates of k are in the reciprocal axes of the conventional cell."], "values": {"band_gap_eV": 3.68, "gap_type": "indirect, but nearly direct", "valence_top_at": "zone-boundary point k = (0, 0, 0.5)", "conduction_bottom_at": "near k = (0.29, 0.42, −0.05)", "least_direct_gap_eV": 3.69, "least_direct_gap_at": "zone-boundary point k = (0, 0.5, 0)", "band_gap_with_spin_orbit_eV": 3.68}, "structure": {"cell": {"a": 5.986, "b": 7.452, "c": 11.151, "alpha": 93.74, "beta": 101.26, "gamma": 94.67}, "sites": [["C", "2i", 0.0098, 0.12, 0.1764], ["C", "2i", 0.0282, 0.6649, 0.1862], ["C", "2i", 0.0301, 0.2234, 0.3884], ["C", "2i", 0.0827, 0.8804, 0.7189], ["C", "2i", 0.0709, 0.7762, 0.5033], ["C", "2i", 0.2143, 0.2238, 0.177], ["C", "2i", 0.233, 0.3299, 0.3877], ["C", "2i", 0.2943, 0.8266, 0.4972], ["C", "2i", 0.3182, 0.7943, 0.3745], ["C", "2i", 0.3248, 0.3295, 0.2827], ["H", "2i", 0.0785, 0.9614, 0.9059], ["H", "2i", 0.1662, 0.6225, 0.0361], ["H", "2i", 0.219, 0.2701, 0.6416], ["H", "2i", 0.2413, 0.9623, 0.7195], ["H", "2i", 0.2857, 0.2258, 0.0948], ["H", "2i", 0.3172, 0.4144, 0.4697], ["H", "2i", 0.3536, 0.7298, 0.1678], ["H", "2i", 0.4312, 0.8749, 0.5726], ["H", "2i", 0.4827, 0.412, 0.2823], ["O", "2i", 0.4885, 0.8084, 0.3257], ["N", "2i", 0.0496, 0.2884, 0.61], ["N", "2i", 0.0956, 0.7294, 0.3087], ["N", "2i", 0.1912, 0.6873, 0.1217], ["S", "2i", 0.239, 0.4274, 0.8706]], "relaxed_in": "r²SCAN+rVV10", "starting_structure": "a measured one from the Crystallography Open Database"}, "ground_state": {"method": "r²SCAN+rVV10", "program": "dft", "energy_above_hull_meV_per_atom": 216, "band_gap_eV": 2.86, "magnetic_order": "none"}, "notes_on_the_results": {"notes": ["Spin–orbit coupling doesn't change the gap in r²SCAN on this structure, and so is taken not to change HSE06's.", "The remaining notes are on the crystal's structure and ground state.", "Its volume ends 6% smaller than in the measured structure from which it began. The calculation leaves out thermal and zero-point expansion."]}, "run_times": {"this_property": ["HSE06 single point with band energies (48 atoms, 24 k-points, bands at 6 k-points): 53 s on 32 vCPUs (Intel Xeon).", "r²SCAN single point, 2 runs (48 atoms): 8 s (24 k-points) and 20 s (84 k-points) on 16 vCPUs (Intel Xeon).", "r²SCAN single point with band energies, 2 runs (48 atoms, 24 k-points): 16 s (bands at 82 k-points) and 30 s (bands at 47 k-points) on 16 vCPUs (Intel Xeon).", "r²SCAN+SOC single point with band energies (48 atoms, 24 k-points, with a search for the band edges over many further k-points): 13 s on 16 vCPUs (AMD EPYC).", "Together these used 51 vCPU-minutes.", "Of these, the runs added for a study of the band edges with spin–orbit coupling (methods run: r²SCAN, r²SCAN+SOC) used 23 vCPU-minutes.", "A calculation may also rest on runs that weren't added for it."]}}